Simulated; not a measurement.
{"formula": "CrAmO4", "space_group": "I4_1/amd", "property": "magnetic ground state among collinear orders", "method": {"name": "r²SCAN+U (U = 1 eV on Cr)", "program": "dft", "known_error": "On oxides and halides with a U in our tests, it told rightly whether a magnet has a net moment or is an antiferromagnet in 158 of 184, missed measured ordered moments by 0.3 μB on average, and gave an order to 10 of 11 that really have none."}, "notes": ["The moments are spins alone, and a site's is that within a sphere whose radius is about 0.4 of its atom's shortest bond.", "The values with spin–orbit coupling rest on a further run, with no atom moved and the spins started along c. All the others leave it out.", "The polarisation is averaged over about 0.1 eV.", "Nearly all the compounds of Am from which the hull is built are copies of like elements' compounds, so a missing competing phase is likelier than usual.", "A partly filled 5f shell has several states in r²SCAN, and a calculation can end in one that is up to 0.1 eV per atom above the lowest, with another gap and another ranking of the magnetic orders. In our tests against measurement, r²SCAN bound trivalent americium too weakly, by about 0.8 eV for each Am atom, and tetravalent by 0.4. So it can make americium divalent where it really isn't.", "The moments on americium are the spins alone, without the orbital moment. In trivalent americium, the usual kind, the orbital moment cancels the spin, so americium may really have no moment.", "The fillings of the 5f orbitals in these states weren't compared, so some of the difference between them may not be a coupling of the spins."], "caution": "Some of these results are doubtful; see the notes after them.", "values": {"magnetic_order": "ferromagnetic", "kind_of_order_is_decided_in_this_method": true, "net_moment_μB_per_formula_unit": 7.0, "magnetisation_T": 0.97, "site_moments_μB": {"Cr": 0.96, "Am": 5.4, "O": -0.06}, "spin_polarisation_at_fermi_level_percent": 100, "whole_band_gap_of_the_insulating_spin_eV": 3.65, "with_spin_orbit": {"sizes_of_spin_moments_μB": {"Cr": 1.02, "Am": 5.16}, "net_spin_moment_μB_per_formula_unit": 6.83}, "without_it_on_the_same_k_points": {"sizes_of_spin_moments_μB": {"Cr": 0.96, "Am": 5.4}, "net_spin_moment_μB_per_formula_unit": 7.0}, "list_of_orders": [{"order": "parallel spins", "energy_meV_per_magnetic_atom": 0}, {"order": "spins opposed in all of the Am–Cr pairs at 3.20 Å, all of the Cr–Cr pairs at 3.96 Å, none of the Am–Cr pairs at 3.96 Å and all of the Am–Am pairs at 3.96 Å", "energy_meV_per_magnetic_atom": 43}, {"order": "spins opposed in half of the Am–Cr pairs at 3.20 Å, 1/4 of the Cr–Cr pairs at 3.96 Å, 1/4 of the Am–Cr pairs at 3.96 Å and 3/4 of the Am–Am pairs at 3.96 Å", "energy_meV_per_magnetic_atom": 43}, {"order": "spins opposed in none of the Am–Cr pairs at 3.20 Å, all of the Cr–Cr pairs at 3.96 Å, all of the Am–Cr pairs at 3.96 Å and all of the Am–Am pairs at 3.96 Å (0.7 μB on Cr)", "energy_meV_per_magnetic_atom": 95}, {"order": "Am opposed to Cr (spins opposed in all of the Am–Cr pairs at 3.20 Å, none of the Cr–Cr pairs at 3.96 Å, all of the Am–Cr pairs at 3.96 Å and none of the Am–Am pairs at 3.96 Å) (0.6 μB on Cr)", "energy_meV_per_magnetic_atom": 167}]}, "structure": {"origin_choice": 2, "cell": {"a": 7.235, "c": 6.405}, "sites": [["Cr", "4a", 0, 0.75, 0.125], ["Am", "4b", 0, 0.25, 0.375], ["O", "16h", 0, 0.0668, 0.7087]], "relaxed_in": "r²SCAN+U (U = 1 eV on Cr)", "starting_structure": "a guess, made by putting other elements into another crystal's structure, with its cell estimated from like compounds, by learned potentials and a fit to DFT's volumes"}, "ground_state": {"method": "r²SCAN+U", "program": "dft", "energy_above_hull_meV_per_atom": 103}, "notes_on_the_results": {"notes": ["By their coarse meshes of k-points, the list's energies can be several meV off.", "Another structure of this formula, one built by analogy with a form of CrUO₄, in space group Pbcn, lies 32 meV per atom below the crystal.", "The pairs that O bridges at over 140° are Am–O–Cr at 3.96 Å (154°).", "This is the lowest state found from 20 collinear starts. The list's distances and energies, per Cr or Am atom, are from rougher runs with fewer k-points, on the structure relaxed from parallel spins. With the two compared states relaxed and with the full k-points, the best other state (spins opposed in half of the Am–Cr pairs at 3.20 Å, 1/4 of Cr–Cr at 3.96 Å, 1/4 of Am–Cr at 3.96 Å and 3/4 of Am–Am at 3.96 Å) lies 25 meV per Cr or Am atom higher. The list leaves out further states, from +46 up.", "The Cr ions lie on a symmetry axis and, by a rough count from the net moment, may have their d level partly filled, and no run started from a Jahn–Teller distortion that alternates from ion to ion. So r²SCAN+U could have missed a gap that needs such a distortion, or an order of the orbitals or charges.", "The electrons with a U may settle in several states, and this is the lowest that a search found in this cell. A run that starts from free atoms' orbitals, with high parallel spins, ends instead in another metallic state. Before DFT's relaxation, which may have begun from a structure that a learned potential had relaxed, that lies 2 meV per atom above the lowest state that a search of the orbitals finds.", "It is a half-metal, with its gap in the minority spin. r²SCAN puts the filled 5f levels of americium too high and the empty ones too low, which can close a gap, and then makes its magnetic order and spin polarisation unreliable.", "The crystal comes out as a metal with its U, which suits insulators: a U favours moments, and an order of charges or orbitals that would open a gap can be missed.", "Spin–orbit coupling takes the ground state's density of states at the Fermi level from 0.31 to 0.54 per eV per atom. So large a change may come from a sharp peak, and is then unreliable."]}}